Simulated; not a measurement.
{"fragment": "CH3C(O)CHC(CH2)O", "formula": "C5H6O2", "face": "NiAl(100)", "about": "Part of a network of reactions for the thermal atomic layer deposition of NiAl on itself. The slab was cut from the crystal at rev-vdW-DF2's lattice (a = 2.881 Å), and is 8.6 Å thick, with its lowest 57% of atoms held and Al outermost. In rev-vdW-DF2 its surface energy is 26% above that of the lowest face that was tried, (110), at chemical potentials midway between those of the film's equilibria with its two neighbouring solids. In rev-vdW-DF2's tests of this slab with Cl, CO and an adatom, a finer k-mesh than the energies' moved an energy of adsorption by up to 0.02 eV (1.4%), a wider cell (where the site was the same) by 0.007 eV (0.4%), and more held layers by 0.03 eV (1.9%), where the percentages are of those energies' mean size.", "method": "Plane-wave PAW DFT. rev-vdW-DF2 made the structures and vibrations, from starts that learned potentials proposed, and r²SCAN+rVV10, optB88-vdW and RPBE are single points on those structures. optB88-vdW is close kin to rev-vdW-DF2, so their agreement shows little, and RPBE has no dispersion, so it binds large fragments too weakly. A star marks what is adsorbed. Each fragment is alone in its cell on a clean face, where a film that grows is crowded and rough. Energies are electronic, with no zero-point energy unless they say so. The slab is Al48Ni36, with its lowest 48 atoms held, in a cell of 1.00 nm² by 25 Å, with a dipole correction. Its k-mesh is 2×2 shifted for structures and 3×3 shifted for energies, which are extrapolated from a Gaussian smearing of 0.2 eV. Each energy had a search for lower electronic states. rev-vdW-DF2's also tested for a magnet, and the other methods have spin only where it found one. Free molecules and solids were relaxed in rev-vdW-DF2 too, in cells and meshes of their own, and each method has one cutoff for them and the slab. Atoms count as bonded within 1.22 times the sum of their covalent radii plus 0.1 Å, and hollows of different stacking aren't told apart. Wavenumbers are with the slab held still, so by the reduced mass the stretch of a bond to one of its atoms is too low, by up to about half where that atom is much the lighter.", "search": "The learned potential PET-MAD relaxed 112 starts, which were made by docking it at random sites. It then tried 96 changes to the lowest. Another learned potential relaxed 144 more starts. DFT relaxed 2 of the proposed structures.", "known_errors": ["Against 9 binding energies of H, O and small molecules on Ru, Rh and Ir, derived from measurements, the mean absolute error was 0.33 eV (29% of the mean size) in rev-vdW-DF2, 0.49 (43%) in r²SCAN+rVV10, 0.33 (29%) in optB88-vdW and 0.29 (25%) in RPBE. In rev-vdW-DF2, all of them were too strong. RPBE's error is mostly that of NH₃ and two alkanes, which it binds too weakly or not at all. In rev-vdW-DF2, 7 differences between them of over 0.2 eV (0.61 on average) were 25% off, and 100% had the right sign. So rev-vdW-DF2 missed our pass mark (0.2 eV and 25%, with differences under 50% off and 85% right in sign). Trends between faces are barely tested. No measured case had a halogen, a precursor or a large ligand, or was on Mo or a compound.", "A random 75 early fragments were searched again, about three times as hard and from another seed. In rev-vdW-DF2 that found a state over 0.1 eV lower (3% of a mean formation energy) in 6 of them, by at most 0.8 eV. The larger ones among them had had about 50 to 65 starts on PET-MAD, where later ones have 112."], "first_starts_that_became_something_else_on_PET-MAD": {"CH3C(O)CHCCH2* + O*": 2, "cyclo[C(CH3)(O)CH2C(O)CH]*": 2, "cyclo[C(CH2)CHC(CH3)(O)O]*": 1}, "formation_energy_eV": {"reaction": "5 CH4(g) + 2 H2O(g) → CH3C(O)CHC(CH2)O* + 9 H2(g)", "rev-vdW-DF2": 1.42, "r²SCAN+rVV10": 1.86, "optB88-vdW": 1.13, "RPBE": 3.78, "range": "2.65 eV, 129% of their mean size (0.73 eV without RPBE)", "signs": "agree"}, "in_rev-vdW-DF2": {"bonded": "C to 1 Al (×3); O to 2 Al (×2)", "bonds_to_the_slab_Å": {"C1–Al(s)": [2.12], "O5–Al(s)": [1.92, 2.24], "C6–Al(s)": [2.17], "C8–Al(s)": [2.09], "O13–Al(s)": [1.9, 1.94]}, "own_bonds_Å": {"C1–C4": 1.44, "C4–O5": 1.34, "C4–C6": 1.44, "C6–C8": 1.52, "C8–C9": 1.52, "C8–O13": 1.52}, "bader_charge_e": -3.28, "bader_charges_e": {"C1": -0.51, "C4": 0.55, "O5": -1.39, "C6": -0.46, "C8": -0.18, "C9": 0.03, "O13": -1.41}, "work_function_eV": {"clean": 4.22, "with_it": 3.86}, "largest_move_of_a_slab_atom_Å": 0.25, "poses_and_their_eV_above_it_on_the_structures_mesh": [["C to 1 Al (×3); O to 2 Al (×2)", 0.0], ["C to 1 Al (×3); O to 1 Al; O to 2 Al", 0.38]], "structure_Å": "C1 0.00 0.00 2.11; H2 -1.01 0.12 2.51; H3 0.74 0.64 2.61; C4 0.41 -1.36 1.92; O5 -0.52 -2.23 1.49; C6 1.77 -1.82 1.90; H7 2.45 -1.31 2.60; C8 1.93 -3.32 1.71; C9 1.65 -4.12 2.97; H10 2.35 -3.84 3.78; H11 1.75 -5.20 2.79; H12 0.62 -3.94 3.31; O13 3.34 -3.71 1.29; Al(s) -0.15 0.57 0.07; Al(s) -1.71 -1.92 0.02; Al(s) 0.64 -3.52 0.07; Al(s) 2.21 -1.09 -0.09; Al(s) 3.05 -5.04 -0.03; Al(s) 4.48 -2.77 0.04"}, "run_times": ["a search for a fragment's poses with the learned potential PET-MAD (97 atoms): 751 s on 16 vCPUs (AMD EPYC).", "relaxations with a learned potential, and not DFT (97 atoms): 13 s on one shared H100.", "rev-vdW-DF2 relaxation of a slab, 3 runs (84 to 97 atoms): 53 to 138 s each on 16 vCPUs (AMD EPYC, Intel Xeon).", "rev-vdW-DF2 single point on a slab, with a search for lower electronic states, 3 runs (84 to 97 atoms): 25 to 516 s each on 16 vCPUs (AMD EPYC, Intel Xeon).", "r²SCAN+rVV10 single point on a slab, with a search for lower electronic states, 2 runs (84 to 97 atoms): 214 to 230 s each on 16 vCPUs (AMD EPYC, Intel Xeon).", "optB88-vdW single point on a slab, with a search for lower electronic states, 2 runs (84 to 97 atoms): 37 to 74 s each on 16 vCPUs (AMD EPYC).", "RPBE single point on a slab, with a search for lower electronic states, 2 runs (84 to 97 atoms): 40 to 58 s each on 16 vCPUs (AMD EPYC, Intel Xeon).", "rev-vdW-DF2 force constants of an adsorbate by finite differences in the DFT code, 3 runs (97 atoms): 308 to 427 s each on 16 vCPUs (AMD EPYC, Intel Xeon)."]}